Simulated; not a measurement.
{"molecule": "PF4", "what": "The cross section and rate for the ionisation of phosphorus tetrafluoride by electrons, with its polarisability, in the gas", "formula": "F4P", "about": "Each species is calculated as one molecule in vacuum, in its lowest form found. Molecules are chosen to fill series, and some have never been made.", "series": ["The ions of MF4, in the gas", "The ions of PFₙ, in the gas"], "method": {"structure": "The lowest form found of the neutral, a doublet, from starts that the learned potential OrbMol-v2 proposed. It was relaxed in ωB97X-D3(BJ), in PySCF.", "cross_section": "The binary-encounter-Bethe (BEB) model of Kim and Rudd (Phys. Rev. A 50, 3954), a formula with no fitted constant, on the binding and kinetic energies of Hartree–Fock orbitals from PySCF 2.15.1. Those are in def2-TZVP. The level with the largest share (96%) of the orbital that ωB97X-D3(BJ)'s ion lacks is moved to ωB97M-V's vertical ionisation energy, as is any that lies above that, and the others keep Hartree–Fock's energies, which are often too deep. The rates depend strongly on those levels, so they're rougher than the peak. It's the total over all the ions that a collision gives, but leaves out excitation followed by autoionisation. Orbitals of like energies are listed together. Atoms beyond Ne have that basis uncontracted, and SBKJC core potentials, after Huo and Kim (Chem. Phys. Lett. 319, 576). Ionisation from those cores is left out.", "on_G₀W₀'s_levels": "The same sum, on ωB97X-D3(BJ)'s orbitals in that basis, with their binding energies from PySCF's G₀W₀ (density-fitted, by analytic continuation), and with no level moved. Each estimates a band of the photoelectron spectrum, without spin–orbit coupling, though beyond about 20 eV a real band often breaks up into satellites. Levels that DFT puts deeper than 40 eV only keep DFT's energies, and are marked so. A level's make-up is Löwdin's, in the free atoms' orbitals. Each spin has levels of its own, which only roughly stand for the ion's multiplets.", "dipole_and_polarisability": "ωB97M-V without its VV10 term, in PySCF, with all electrons in x2c-TZVPPall and diffuse functions. The polarisability is the electronic part alone, from the dipole in small static fields."}, "checks_against_measurements": ["On 13 measured peak cross sections of main-group molecules (etchants, CO2 and halides of Si, Ga, Ge and Sn), BEB on Hartree–Fock's levels is off by a mean of 1.54 Å² (20.6%), and it misses the limits that were set beforehand (20% in values, 50% in their differences, and 85% of those with the right sign). Its mean signed error is -9.8%, and its largest is 3.71 Å². Its differences between related molecules are 38% off, and 10 of the 11 that are clearly not zero have the right sign. On those 13, BEB on G₀W₀'s levels is off by 22.7%, and misses the limits too. On 7 more (alcohols, oxides of nitrogen and C2H2), which are too few to judge, the two are off by 12.5% and 20.6%, or 16.1% and 19.5% with a rough value for SiMe4.", "The rates, and the cross sections away from the peak, aren't checked.", "On 240 measured photoelectron bands up to 20 eV, of 50 small closed-shell molecules with no metal (matched in order), G₀W₀ is off by a mean of 0.24 eV (1.6%) and at most 1.0 eV, which passes the limit of 3% that was set beforehand. On 58 measured first bands of closed shells, many with heavy atoms, G₀W₀ is off by a mean of 0.15 eV (1.3%) and at most 0.5 eV, which passes the limit of 3% that was set beforehand. Radicals' aren't checked.", "On 16 measured polarisabilities (of hydrides, halides, three metallocenes and OsO4), ωB97M-V is off by a mean of 0.31 Å³ (3.6%), which passes the limit of 6% that was set beforehand, as do its trends. It had no case like this one, so this counts as unchecked."], "vertical_ionisation_energy_eV": {"ωB97M-V": 10.61, "PBE0-D3(BJ)": 10.8, "r²SCAN-D4": 10.69, "B2GP-PLYP-D3(BJ)": 10.72, "CCSD(T)": 10.65}, "Hartree–Fock_orbitals_[binding_eV,kinetic_eV,electrons]": [[12.2, 54.6, 1, "moved to the ionisation energy"], [18.2, 90.7, 5], [18.7, 86.0, 2], [19.3, 84.3, 5], [20.4, 83.1, 2], [20.8, 78.7, 2], [21.3, 72.5, 1], [22.3, 73.0, 4], [22.7, 74.3, 1], [25.4, 67.5, 1], [26.2, 63.4, 1], [44.1, 104.6, 3], [45.2, 103.7, 3], [46.8, 91.3, 2], [717.0, 1013.4, 8]], "BEB_cross_section_Å²": {"12 eV": 0.0569, "15 eV": 0.181, "20 eV": 0.465, "30 eV": 2.14, "50 eV": 4.32, "70 eV": 5.35, "100 eV": 5.9, "200 eV": 5.58, "500 eV": 3.77, "1000 eV": 2.42}, "its_peak": {"eV": 122, "Å²": 5.97}, "BEB_rate_coefficient_for_Maxwellian_electrons_m³_per_s": {"kT = 2 eV": {"value": 3e-17, "with_the_methods'_highest_and_lowest_ionisation_energies": [2.7e-17, 3e-17]}, "kT = 3 eV": {"value": 2.8e-16, "with_the_methods'_highest_and_lowest_ionisation_energies": [2.7e-16, 2.8e-16]}, "kT = 5 eV": {"value": 2.6e-15, "with_the_methods'_highest_and_lowest_ionisation_energies": [2.5e-15, 2.6e-15]}, "kT = 10 eV": {"value": 2.1e-14, "with_the_methods'_highest_and_lowest_ionisation_energies": [2.1e-14, 2.1e-14]}}, "on_G₀W₀'s_levels": {"G₀W₀_levels_[binding_eV,kinetic_eV,electrons,make-up]": [[10.8, 60.6, 1, "37% F 2p, 30% P 3s"], [16.0, 93.5, 4, "100% F 2p"], [16.3, 90.7, 2, "99% F 2p"], [16.8, 84.5, 2, "96% F 2p"], [17.3, 85.0, 3, "97% F 2p"], [17.6, 85.5, 1, "97% F 2p"], [18.0, 83.4, 2, "98% F 2p"], [18.4, 77.8, 2, "98% F 2p"], [19.3, 69.8, 1, "81% F 2p"], [20.0, 70.5, 2, "78% F 2p"], [20.3, 75.8, 3, "82% F 2p"], [23.3, 67.3, 2, "62% F 2p, 20% P 3s"], [38.0, 105.6, 3, "90% F 2s"], [39.0, 103.9, 3, "85% F 2s"], [40.6, 88.2, 2, "74% F 2s"], [675.1, 1012.8, 8, "100% F 1s", "DFT's"]], "BEB_cross_section_Å²": {"12 eV": 0.0432, "15 eV": 0.154, "20 eV": 0.806, "30 eV": 2.95, "50 eV": 5.4, "70 eV": 6.49, "100 eV": 7.02, "200 eV": 6.5, "500 eV": 4.33, "1000 eV": 2.76}, "its_peak": {"eV": 115, "Å²": 7.07}, "BEB_rate_coefficient_for_Maxwellian_electrons_m³_per_s": {"kT = 2 eV": 3e-17, "kT = 3 eV": 3.5e-16, "kT = 5 eV": 3.6e-15, "kT = 10 eV": 2.8e-14}, "agreement": "Its first level, at 10.81 eV, is 2% above ωB97M-V's vertical ionisation energy. Its peak is 18% above that on Hartree–Fock's levels, and its rate at kT = 3 eV is 24% above theirs."}, "in_ωB97M-V": {"dipole_moment_D": 0.55, "mean_polarisability_Å³": 4.18}, "atoms_in_ωB97X-D3(BJ)_Å": "P 0.000 0.000 0.000; F -0.166 1.295 -0.840; F -0.828 0.281 1.283; F 1.408 0.435 0.647; F -1.176 -0.801 -0.751", "run_times": ["ωB97X-D3(BJ) relaxations of a neutral species, with its vibrations, and its single points in four functionals and with spin–orbit coupling, and its ions at that structure, its Hartree–Fock orbitals and its dipole in small fields, in PySCF (5 atoms): 233 s on 4 vCPUs (AMD EPYC).", "ωB97X-D3(BJ) single points of a neutral and its cation, with the neutral's Hartree–Fock orbitals and G0W0 levels, in PySCF (5 atoms): 55 s on 4 vCPUs (AMD EPYC)."]}